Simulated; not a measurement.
{"film": "amorphous In–Ga oxide (In:Ga = 1:5)", "defect": "an oxygen vacancy", "method": "Plane-wave PAW DFT in VASP 6.6.1, with the potentials In_d, Ga_d_GW, Zn, O and H, at 450 eV, in a periodic amorphous cell of about 72 metal atoms, made self-consistent at the one k-point (¼, ¼, ¼). Each run begins with a rough one in PBEsol, which in a charged cell gives a BRMIX warning, as it starts from neutral atoms. Every run is a single point at a structure that r²SCAN relaxed in our DFT code, in a cell that a learned potential had quenched. A defect's structure is a minimum from a search about one site. It needn't be the lowest there, nor its charge the stable one. The cell has one defect for about 100 O, and a uniform background cancels any charge. Its O are matched to the perfect film's by the least movement, which also names any vacant site, and a distance from the defect is from the nearest of that site and its H. The O K edge is the absorption of X-rays by one O's 1s electron, in the dipole approximation, as the mean of three polarisations. The cell is made self-consistent, without spin, with a whole 1s electron or half of one taken from that O and from the cell, in the meta-GGA r²SCAN or LAK. With that density held, the empty levels are found at four special k-points. A line's energy is its level, plus the cost in total energy of the whole hole in the same functional, plus one constant for each method, which puts crystalline ZnO's highest peak at 537.6 eV, the median of seven published spectra, which span 1.1 eV. Lines are Gaussians, 1 eV wide at half height, and there are no vibrations or excitations of a second electron. Everything is for 528 to 548 eV. The edge is where the cross-section first reaches 0.25 Mb, the mean energy is weighted by it, and a peak is a maximum that stands out by 3% of the highest. An initial-state shift is the depth of r²SCAN's 1s level with no hole, less the mean in the perfect cell. For that, the levels of the half of the atoms that lie furthest from the defect are aligned with the perfect cell's. The O is the hydroxyl's, or at a vacancy the one within 4 Å whose level the vacancy changes most, up or down. It's compared with the O at the same site of the perfect film. A film's spectrum would be the mean over all its O. The initial-state shifts aren't corrected for the charged defect's periodic images or background. In, Ga and Zn count as bonded to O within 2.65, 2.35 and 2.5 Å, and to H within 2.45, 2.2 and 2.25, and H to O within 1.3.", "film's_making": "The film is modelled by 8 cubic, periodic and stoichiometric cells of 180 atoms, with no surface and no hydrogen of their own. A learned potential cooled each from a melt, at 10 K/ps from 1,900 to 700 K, at no pressure. r²SCAN relaxed the cells to zero pressure, though a cube keeps a shear stress of about 1 GPa, and aged them: it put a vacancy (neutral, and +2) or a proton at each O, or a hydride beside each metal atom, relaxed, undid that and relaxed again, and kept any form that was over 0.04 eV lower with no O–O or metal–metal bond. A wider search can still find lower ones. A sputtered or ALD film isn't made so, and its structure may differ.", "known_errors": "At three sites in r²SCAN with a whole hole, a 3×3×3 mesh in place of the four k-points changed the cross-section by 1% on average, and moved the edge and peaks by at most 0.1 eV, though a faint peak can come or go. No larger cell was tried, and no second code has repeated a spectrum.", "lab_check": "Six measured peaks of crystalline β-Ga₂O₃, In₂O₃ and Mg(OH)₂ were compared with our nearest ones. On the scale that we had fixed beforehand, from the highest peaks of ZnO and MgO, r²SCAN's with a whole hole were 1.0 eV off on average, or 30% of the peaks' spacing, which misses our bar of 15%. That matched different peaks of MgO, so after seeing the spectra we set the scale here on ZnO alone. On it the miss is 0.5 eV (15%) with a whole hole in either functional, which is no fresh test. Half a hole does as well on the oxides, but gives no separate first peak in the hydroxide. The heights weren't checked, and we found no measured spectrum of a film like these or of a defect.", "series": "O K edges: oxygen vacancies in amorphous In–Ga oxide (In:Ga = 1:5)", "cell": {"name": "cell 6, site 110", "atoms_with_no_defect": "In12 Ga60 O108", "side_Å": 13.13, "film's_density_g/cm³": 5.5}, "charge": "+2", "metals_about_the_vacant_site_in_the_perfect_film": "InGa2", "atoms_within_4_Å_of_the_defect_or_described_below,_by_their_numbers_in_this_cell,_xyz_in_Å": "the vacant site: 0.00 0.00 0.00; O 82: 0.83 -2.31 -0.18; Ga 18: 0.14 -1.96 1.59; In 0: 1.88 -1.12 -1.53; O 98: -1.42 0.41 -2.35; O 84: -1.93 -1.83 -0.93; O 120: 1.69 -0.94 2.17; O 150: 1.25 0.45 -2.67; O 124: 0.62 2.38 1.95; O 95: -0.65 -0.94 2.98; O 141: -2.03 2.59 0.38; O 168: -2.99 -0.39 1.51; In 5: -1.54 2.46 -1.82; O 160: 0.44 3.39 -0.87; Ga 39: -2.96 -0.61 -1.89; O 118: 0.19 -2.03 -2.95; O 76: 3.51 -0.80 -0.20; Ga 38: -3.34 1.27 0.83; Ga 27: -0.97 -3.07 -1.82; Ga 23: -0.34 -0.17 -3.69; O 147: -1.34 -3.17 1.44; Ga 43: -1.18 2.87 2.12; Ga 21: 1.46 3.57 0.67; O 88: -3.69 0.86 -1.01; Ga 70: 3.31 -1.53 1.57; Ga 16: -2.26 -0.12 3.29", "about_this_form": ["The film doesn't go back once this defect is undone, so its changes include a lasting rearrangement."], "O": "atom 147", "is": "the most changed O within 4 Å", "neighbours_(and_how_many_O_each_metal_has)": "Ga at 1.86 Å (4 O), Ga at 1.91 Å (5 O), In at 2.14 Å (6 O)", "from_the_defect_Å": 3.73, "in_the_perfect_film": "Ga at 1.85 Å (5 O), Ga at 1.87 Å (4 O), In at 2.16 Å (5 O)", "moved_from_there_Å": 0.55, "initial-state_shift_in_r²SCAN_eV": -0.37, "of_which_the_change_from_the_perfect_film_eV": -0.6, "absorption_in_the_perfect_film": {"cross-section_in_Mb_at_every_0.5_eV_from_528_eV": {"r²SCAN, whole hole": "0.00 0.00 0.00 0.00 0.00 0.00 0.00 0.01 0.03 0.12 0.28 0.59 1.04 1.32 1.23 1.00 0.93 1.07 1.18 1.06 0.82 0.61 0.50 0.42 0.41 0.46 0.48 0.45 0.40 0.37 0.36 0.36 0.36 0.36 0.41 0.42 0.39 0.36 0.33 0.32 0.33", "r²SCAN, half a hole": "0.00 0.00 0.00 0.00 0.00 0.00 0.01 0.02 0.07 0.13 0.23 0.43 0.69 0.96 1.11 1.02 1.01 1.18 1.38 1.45 1.21 0.97 0.77 0.62 0.60 0.62 0.59 0.55 0.50 0.47 0.47 0.46 0.43 0.45 0.49 0.49 0.45 0.42 0.39 0.39 0.39", "LAK, whole hole": "0.00 0.00 0.00 0.00 0.00 0.00 0.00 0.01 0.04 0.12 0.29 0.61 1.05 1.32 1.21 1.00 0.93 1.05 1.14 1.02 0.76 0.56 0.45 0.39 0.39 0.44 0.48 0.46 0.41 0.37 0.34 0.35 0.35 0.36 0.40 0.40 0.38 0.34 0.32 0.32 0.32"}, "peaks_in_eV_(and_Mb)": {"r²SCAN, whole hole": "534.6 (1.33), 537.0 (1.18), 540.9 (0.49), 545.3 (0.42)", "r²SCAN, half a hole": "535.0 (1.11), 537.4 (1.46), 545.2 (0.49)", "LAK, whole hole": "534.5 (1.32), 537.0 (1.14), 541.0 (0.48), 545.3 (0.41)"}, "edge_eV": {"r²SCAN, whole hole": 532.94, "r²SCAN, half a hole": 533.05, "LAK, whole hole": 532.9}, "mean_energy_eV": {"r²SCAN, whole hole": 538.69, "r²SCAN, half a hole": 539.15, "LAK, whole hole": 538.65}}, "absorption_with_the_defect": {"cross-section_in_Mb_at_every_0.5_eV_from_528_eV": {"r²SCAN, whole hole": "0.00 0.00 0.00 0.00 0.00 0.00 0.02 0.07 0.20 0.38 0.65 0.95 0.95 0.78 0.67 0.72 0.83 0.84 0.83 0.78 0.70 0.76 0.87 0.85 0.72 0.60 0.54 0.52 0.51 0.51 0.48 0.41 0.39 0.38 0.35 0.32 0.29 0.27 0.28 0.28 0.27", "r²SCAN, half a hole": "0.00 0.00 0.00 0.00 0.00 0.01 0.05 0.12 0.20 0.31 0.54 0.78 0.86 0.77 0.68 0.79 0.90 0.91 0.91 0.83 0.76 0.87 1.08 1.10 0.98 0.82 0.73 0.72 0.71 0.69 0.60 0.54 0.53 0.48 0.43 0.38 0.35 0.35 0.34 0.33 0.31", "LAK, whole hole": "0.00 0.00 0.00 0.00 0.00 0.00 0.02 0.09 0.22 0.39 0.66 0.90 0.87 0.76 0.71 0.77 0.84 0.83 0.82 0.74 0.64 0.68 0.81 0.80 0.66 0.56 0.52 0.53 0.52 0.52 0.48 0.42 0.40 0.38 0.34 0.31 0.29 0.28 0.27 0.26 0.26"}, "peaks_in_eV_(and_Mb)": {"r²SCAN, whole hole": "533.7 (0.99), 536.3 (0.84), 539.2 (0.89)", "r²SCAN, half a hole": "533.9 (0.86), 536.8 (0.92), 539.3 (1.12)", "LAK, whole hole": "533.7 (0.92), 536.2 (0.84), 539.2 (0.83)"}, "edge_eV": {"r²SCAN, whole hole": 532.15, "r²SCAN, half a hole": 532.28, "LAK, whole hole": 532.1}, "mean_energy_eV": {"r²SCAN, whole hole": 538.69, "r²SCAN, half a hole": 539.14, "LAK, whole hole": 538.67}}, "change_from_the_perfect_film_eV": {"edge": {"r²SCAN, whole hole": -0.79, "r²SCAN, half a hole": -0.77, "LAK, whole hole": -0.81}, "mean energy": {"r²SCAN, whole hole": 0.0, "r²SCAN, half a hole": -0.01, "LAK, whole hole": 0.02}}, "run_times": ["r²SCAN ground state, with core levels and field gradients, in VASP, 2 runs (179 to 180 atoms): 523 to 748 s each on 16 vCPUs (Intel Xeon).", "r²SCAN single point with a core hole, and its absorption at that density, in VASP, 2 runs (179 to 180 atoms): 2,667 to 2,938 s each on 16 vCPUs (AMD EPYC).", "r²SCAN single point with half a core hole, and its absorption at that density, in VASP, 2 runs (179 to 180 atoms): 3,261 to 6,389 s each on 16 vCPUs (AMD EPYC).", "LAK single point with a core hole, and its absorption at that density, in VASP, 2 runs (179 to 180 atoms): 2,266 to 3,220 s each on 16 vCPUs (AMD EPYC, Intel Xeon).", "LAK ground state, with core levels and field gradients, in VASP, 2 runs (179 to 180 atoms): 664 to 712 s each on 16 vCPUs (Intel Xeon)."]}